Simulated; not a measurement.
{"material": "amorphous Ta₁O₂.₁₄N₀.₂₄ on GaN", "family": "amorphous insulators on GaN and silicon carbide", "design": {"channel": "GaN", "host": "Ta", "guest": null, "share": 0.5, "nitrogen": 0.1}, "what": "one periodic stack of amorphous Ta₁O₂.₁₄N₀.₂₄ and GaN(0001), with two interfaces", "formula": "Ga120Ta30H18N128O72", "method": "Quenched from the melt with the learned potential PET-MAD, and partly relaxed in r²SCAN with the channel's inner planes held. The barriers use this stack's line-up, HSE06 edges for the channel, and dielectric-dependent PBE0 edges for the vibrating glass. The channel is two mirrored halves, whose backs are capped with hydrogen and face each other across a gap.", "check_against_measurements": {"summary": "Barriers for holes were compared with 18 photoemission values from three groups, mostly of simple oxides on GaN. A change of insulator within one group's values was 0.63 eV off, against 1.03 eV for predicting no change, but among the metal oxides alone it was hardly better than predicting no change. Barriers for electrons failed the same check (1.6 eV off, no better than no change), and oxynitrides, the interface's own dipole and the other properties are unchecked.", "properties": {"barrier for holes": {"bar": "missed, with an error in a change of 0.63 eV, where 0.5 was allowed and predicting no change gives 1.03", "least_change_taken_as_resolved": "0.65 eV"}}, "failed": {"barrier for electrons": "an error in a change of 1.63 eV, against a bar of 0.50 and 1.60 for predicting no change"}}, "known_limit": "Against 12 measured cases on GaN and SiC, ten of this method's conduction edges were within about 0.8 eV, as often high as low. MgO's was about 3 eV too low, and that of an oxide of Al and Ti 1.5 eV too high. So a change in the barrier for electrons between insulators was no better than predicting none.", "caveats": ["By our own rule, a cell is partly crystallised if its cations' strongest Bragg peak is over half a perfect crystal's. Glassy ones have 0.15 to 0.4 of it, and some lie between.", "The hybrid's gaps of these glasses can miss those of real films by about 2 eV either way. Silica's is 9.9 eV against a measured 8.9 (Afanas'ev and Stesmans, 2000), and MgO's barriers on GaN are 2.3 eV for holes and 0.1 for electrons, against a measured 1.2 and 2.8 (Supardan and colleagues, 2019)."], "against_photoemission": "This very pair wasn't compared. In the check's Ta₂O₅ on GaN, the insulator's conduction edge over the channel's valence edge is 0.78 eV above one group's measured value, and the barrier for holes is 0.44 eV above one group's measured value. Nitrogen moves the valence edge, and this design may miss by another amount.", "quench_ps": 13.8, "partly_crystallised": false, "strongest_bragg_peak_of_the_cations": 0.287, "barriers_ev": {"electrons": 1.21, "holes": 0.416}, "r2scan_gap_at_one_k_point_ev": 1.807, "largest_force_left_ev_angstrom": 0.32, "structure_from_learned_potential": {"lattice_angstrom": [[9.567, 5.524, 0.0], [-9.567, 5.524, 0.0], [0.0, 0.0, 45.457]], "sites_fractional": [["Ga", 0.0012, 0.5064, 0.6175], ["Ga", 0.172, 0.8385, 0.6161], ["Ga", 0.9968, 0.0014, 0.6158], ["Ga", 0.1659, 0.3373, 0.6167], ["Ga", 0.3326, 0.6679, 0.6169], ["Ga", 0.3386, 0.1721, 0.6181], ["Ga", 0.499, 0.5021, 0.6172], ["Ga", 0.6652, 0.8345, 0.6178], ["Ga", 0.5028, 0.0025, 0.6156], ["Ga", 0.6698, 0.3351, 0.6191], ["Ga", 0.8368, 0.6707, 0.6166], ["Ga", 0.8345, 0.1692, 0.616], ["N", 0.1676, 0.6697, 0.6027], ["N", 0.3359, 0.0054, 0.603], ["N", 0.1682, 0.1687, 0.6045], ["N", 0.3327, 0.5016, 0.6025], ["N", 0.501, 0.8338, 0.6026], ["N", 0.5047, 0.338, 0.604], ["N", 0.6691, 0.6692, 0.6038], ["N", 0.8292, 0.0007, 0.6022], ["N", 0.6673, 0.1699, 0.6028], ["N", 0.8333, 0.5029, 0.6035], ["N", 0.0038, 0.8367, 0.6028], ["N", 0.0003, 0.3396, 0.6029], ["Ga", 0.1668, 0.6666, 0.56], ["Ga", 0.3337, 0.001, 0.56], ["Ga", 0.1674, 0.1671, 0.5606], ["Ga", 0.3333, 0.5003, 0.56], ["Ga", 0.5005, 0.8331, 0.56], ["Ga", 0.5013, 0.3342, 0.5607], ["Ga", 0.667, 0.6671, 0.5604], ["Ga", 0.832, 0.9997, 0.5598], ["Ga", 0.6668, 0.1675, 0.5601], ["Ga", 0.833, 0.4999, 0.5604], ["Ga", 0.0005, 0.8335, 0.5599], ["Ga", 0.0001, 0.3345, 0.5601], ["N", 0.0, 0.5, 0.546], ["N", 0.1667, 0.8333, 0.546], ["N", 0.0, 0.0, 0.546], ["N", 0.1667, 0.3333, 0.546], ["N", 0.3333, 0.6667, 0.546], ["N", 0.3333, 0.1667, 0.546], ["N", 0.5, 0.5, 0.546], ["N", 0.6667, 0.8333, 0.546], ["N", 0.5, 0.0, 0.546], ["N", 0.6667, 0.3333, 0.546], ["N", 0.8333, 0.6667, 0.546], ["N", 0.8333, 0.1667, 0.546], ["Ga", 0.0, 0.5, 0.503], ["Ga", 0.1667, 0.8333, 0.503], ["Ga", 0.0, 0.0, 0.503], ["Ga", 0.1667, 0.3333, 0.503], ["Ga", 0.3333, 0.6667, 0.503], ["Ga", 0.3333, 0.1667, 0.503], ["Ga", 0.5, 0.5, 0.503], ["Ga", 0.6667, 0.8333, 0.503], ["Ga", 0.5, 0.0, 0.503], ["Ga", 0.6667, 0.3333, 0.503], ["Ga", 0.8333, 0.6667, 0.503], ["Ga", 0.8333, 0.1667, 0.503], ["N", 0.1667, 0.6667, 0.4889], ["N", 0.3333, 1.0, 0.4889], ["N", 0.1667, 0.1667, 0.4889], ["N", 0.3333, 0.5, 0.4889], ["N", 0.5, 0.8333, 0.4889], ["N", 0.5, 0.3333, 0.4889], ["N", 0.6667, 0.6667, 0.4889], ["N", 0.8333, 1.0, 0.4889], ["N", 0.6667, 0.1667, 0.4889], ["N", 0.8333, 0.5, 0.4889], ["N", 0.0, 0.8333, 0.4889], ["N", 1.0, 0.3333, 0.4889], ["Ga", 0.1667, 0.6667, 0.4458], ["Ga", 0.3333, 1.0, 0.4458], ["Ga", 0.1667, 0.1667, 0.4458], ["Ga", 0.3333, 0.5, 0.4458], ["Ga", 0.5, 0.8333, 0.4458], ["Ga", 0.5, 0.3333, 0.4458], ["Ga", 0.6667, 0.6667, 0.4458], ["Ga", 0.8333, 1.0, 0.4458], ["Ga", 0.6667, 0.1667, 0.4458], ["Ga", 0.8333, 0.5, 0.4458], ["Ga", 0.0, 0.8333, 0.4458], ["Ga", 1.0, 0.3333, 0.4458], ["N", 0.0, 0.5, 0.4318], ["N", 0.1667, 0.8333, 0.4318], ["N", 0.0, 0.0, 0.4318], ["N", 0.1667, 0.3333, 0.4318], ["N", 0.3333, 0.6667, 0.4318], ["N", 0.3333, 0.1667, 0.4318], ["N", 0.5, 0.5, 0.4318], ["N", 0.6667, 0.8333, 0.4318], ["N", 0.5, 0.0, 0.4318], ["N", 0.6667, 0.3333, 0.4318], ["N", 0.8333, 0.6667, 0.4318], ["N", 0.8333, 0.1667, 0.4318], ["Ga", 0.0, 0.5, 0.3887], ["Ga", 0.1667, 0.8333, 0.3887], ["Ga", 0.0, 0.0, 0.3887], ["Ga", 0.1667, 0.3333, 0.3887], ["Ga", 0.3333, 0.6667, 0.3887], ["Ga", 0.3333, 0.1667, 0.3887], ["Ga", 0.5, 0.5, 0.3887], ["Ga", 0.6667, 0.8333, 0.3887], ["Ga", 0.5, 0.0, 0.3887], ["Ga", 0.6667, 0.3333, 0.3887], ["Ga", 0.8333, 0.6667, 0.3887], ["Ga", 0.8333, 0.1667, 0.3887], ["N", 0.1667, 0.6667, 0.3746], ["N", 0.3333, 1.0, 0.3746], ["N", 0.1667, 0.1667, 0.3746], ["N", 0.3333, 0.5, 0.3746], ["N", 0.5, 0.8333, 0.3746], ["N", 0.5, 0.3333, 0.3746], ["N", 0.6667, 0.6667, 0.3746], ["N", 0.8333, 1.0, 0.3746], ["N", 0.6667, 0.1667, 0.3746], ["N", 0.8333, 0.5, 0.3746], ["N", 0.0, 0.8333, 0.3746], ["N", 1.0, 0.3333, 0.3746], ["H", 0.3333, 1.0, 0.3522], ["H", 0.1667, 0.1667, 0.3522], ["H", 0.3333, 0.5, 0.3522], ["H", 0.5, 0.8333, 0.3522], ["H", 0.6667, 0.6667, 0.3522], ["H", 0.6667, 0.1667, 0.3522], ["H", 0.8333, 0.5, 0.3522], ["H", 0.0, 0.8333, 0.3522], ["H", 1.0, 0.3333, 0.3522], ["Ga", 0.9964, 0.4958, 0.9993], ["Ga", 0.1674, 0.8333, 0.0056], ["Ga", 0.0002, 0.9982, 0.0008], ["Ga", 0.1634, 0.3279, 0.9998], ["Ga", 0.3299, 0.6677, 0.9988], ["Ga", 0.3334, 0.1652, 0.0027], ["Ga", 0.4966, 0.4949, 0.0007], ["Ga", 0.6627, 0.8284, 0.9996], ["Ga", 0.5027, 0.9972, 0.0012], ["Ga", 0.6673, 0.3321, 0.9991], ["Ga", 0.8362, 0.6659, 0.0006], ["Ga", 0.8322, 0.1659, 0.0007], ["N", 0.1623, 0.6613, 0.0144], ["N", 0.3385, 0.0011, 0.0155], ["N", 0.1642, 0.1637, 0.0153], ["N", 0.329, 0.4991, 0.0129], ["N", 0.4972, 0.8278, 0.0148], ["N", 0.5031, 0.3331, 0.0146], ["N", 0.6663, 0.6632, 0.0132], ["N", 0.8308, 0.9963, 0.0133], ["N", 0.6665, 0.1659, 0.0144], ["N", 0.8325, 0.4985, 0.0141], ["N", 0.9991, 0.8337, 0.0158], ["N", 0.9999, 0.3314, 0.0142], ["Ga", 0.1661, 0.6644, 0.0574], ["Ga", 0.3353, 0.0012, 0.0581], ["Ga", 0.1659, 0.1664, 0.0576], ["Ga", 0.3324, 0.5001, 0.0565], ["Ga", 0.4995, 0.8322, 0.0572], ["Ga", 0.5016, 0.3339, 0.0573], ["Ga", 0.6668, 0.6664, 0.0567], ["Ga", 0.8328, 0.9994, 0.0567], ["Ga", 0.6668, 0.167, 0.0572], ["Ga", 0.8333, 0.4997, 0.0569], ["Ga", 0.9991, 0.8336, 0.0581], ["Ga", 0.0003, 0.3333, 0.057], ["N", 0.0, 0.5, 0.0712], ["N", 0.1667, 0.8333, 0.0712], ["N", 0.0, 0.0, 0.0712], ["N", 0.1667, 0.3333, 0.0712], ["N", 0.3333, 0.6667, 0.0712], ["N", 0.3333, 0.1667, 0.0712], ["N", 0.5, 0.5, 0.0712], ["N", 0.6667, 0.8333, 0.0712], ["N", 0.5, 0.0, 0.0712], ["N", 0.6667, 0.3333, 0.0712], ["N", 0.8333, 0.6667, 0.0712], ["N", 0.8333, 0.1667, 0.0712], ["Ga", 0.0, 0.5, 0.1143], ["Ga", 0.1667, 0.8333, 0.1143], ["Ga", 0.0, 0.0, 0.1143], ["Ga", 0.1667, 0.3333, 0.1143], ["Ga", 0.3333, 0.6667, 0.1143], ["Ga", 0.3333, 0.1667, 0.1143], ["Ga", 0.5, 0.5, 0.1143], ["Ga", 0.6667, 0.8333, 0.1143], ["Ga", 0.5, 0.0, 0.1143], ["Ga", 0.6667, 0.3333, 0.1143], ["Ga", 0.8333, 0.6667, 0.1143], ["Ga", 0.8333, 0.1667, 0.1143], ["N", 0.1667, 0.6667, 0.1284], ["N", 0.3333, 1.0, 0.1284], ["N", 0.1667, 0.1667, 0.1284], ["N", 0.3333, 0.5, 0.1284], ["N", 0.5, 0.8333, 0.1284], ["N", 0.5, 0.3333, 0.1284], ["N", 0.6667, 0.6667, 0.1284], ["N", 0.8333, 1.0, 0.1284], ["N", 0.6667, 0.1667, 0.1284], ["N", 0.8333, 0.5, 0.1284], ["N", 0.0, 0.8333, 0.1284], ["N", 1.0, 0.3333, 0.1284], ["Ga", 0.1667, 0.6667, 0.1714], ["Ga", 0.3333, 1.0, 0.1714], ["Ga", 0.1667, 0.1667, 0.1714], ["Ga", 0.3333, 0.5, 0.1714], ["Ga", 0.5, 0.8333, 0.1714], ["Ga", 0.5, 0.3333, 0.1714], ["Ga", 0.6667, 0.6667, 0.1714], ["Ga", 0.8333, 1.0, 0.1714], ["Ga", 0.6667, 0.1667, 0.1714], ["Ga", 0.8333, 0.5, 0.1714], ["Ga", 0.0, 0.8333, 0.1714], ["Ga", 1.0, 0.3333, 0.1714], ["N", 0.0, 0.5, 0.1855], ["N", 0.1667, 0.8333, 0.1855], ["N", 0.0, 0.0, 0.1855], ["N", 0.1667, 0.3333, 0.1855], ["N", 0.3333, 0.6667, 0.1855], ["N", 0.3333, 0.1667, 0.1855], ["N", 0.5, 0.5, 0.1855], ["N", 0.6667, 0.8333, 0.1855], ["N", 0.5, 0.0, 0.1855], ["N", 0.6667, 0.3333, 0.1855], ["N", 0.8333, 0.6667, 0.1855], ["N", 0.8333, 0.1667, 0.1855], ["Ga", 0.0, 0.5, 0.2285], ["Ga", 0.1667, 0.8333, 0.2285], ["Ga", 0.0, 0.0, 0.2285], ["Ga", 0.1667, 0.3333, 0.2285], ["Ga", 0.3333, 0.6667, 0.2285], ["Ga", 0.3333, 0.1667, 0.2285], ["Ga", 0.5, 0.5, 0.2285], ["Ga", 0.6667, 0.8333, 0.2285], ["Ga", 0.5, 0.0, 0.2285], ["Ga", 0.6667, 0.3333, 0.2285], ["Ga", 0.8333, 0.6667, 0.2285], ["Ga", 0.8333, 0.1667, 0.2285], ["N", 0.1667, 0.6667, 0.2426], ["N", 0.3333, 1.0, 0.2426], ["N", 0.1667, 0.1667, 0.2426], ["N", 0.3333, 0.5, 0.2426], ["N", 0.5, 0.8333, 0.2426], ["N", 0.5, 0.3333, 0.2426], ["N", 0.6667, 0.6667, 0.2426], ["N", 0.8333, 1.0, 0.2426], ["N", 0.6667, 0.1667, 0.2426], ["N", 0.8333, 0.5, 0.2426], ["N", 0.0, 0.8333, 0.2426], ["N", 1.0, 0.3333, 0.2426], ["H", 0.3333, 1.0, 0.2651], ["H", 0.1667, 0.1667, 0.2651], ["H", 0.3333, 0.5, 0.2651], ["H", 0.5, 0.8333, 0.2651], ["H", 0.6667, 0.6667, 0.2651], ["H", 0.6667, 0.1667, 0.2651], ["H", 0.8333, 0.5, 0.2651], ["H", 0.0, 0.8333, 0.2651], ["H", 1.0, 0.3333, 0.2651], ["O", 0.8813, 0.6975, 0.9611], ["O", 0.5371, 0.7949, 0.9093], ["Ta", 0.0206, 0.7007, 0.6805], ["O", 0.3093, 0.6973, 0.9586], ["Ta", 0.3179, 0.095, 0.7765], ["N", 0.0907, 0.6959, 0.919], ["O", 0.3231, 0.0801, 0.8668], ["O", 0.011, 0.8761, 0.7015], ["O", 0.3563, 0.9656, 0.7993], ["O", 0.6935, 0.3306, 0.959], ["O", 0.1493, 0.2913, 0.9592], ["Ta", 0.5707, 0.6679, 0.8188], ["O", 0.4965, 0.3622, 0.7139], ["N", 0.2678, 0.3466, 0.8482], ["Ta", 0.5432, 0.6416, 0.9298], ["O", 0.4124, 0.2694, 0.7958], ["O", 0.8666, 0.6995, 0.6585], ["O", 0.6732, 0.5761, 0.8241], ["N", 0.344, 0.6879, 0.6583], ["Ta", 0.4116, 0.8492, 0.7809], ["O", 0.2123, 0.9659, 0.9171], ["O", 0.2421, 0.1187, 0.7397], ["Ta", 0.665, 0.1716, 0.7444], ["O", 0.9037, 0.0859, 0.8097], ["O", 0.7049, 0.1126, 0.7076], ["O", 0.3778, 0.1936, 0.6581], ["Ta", 0.1393, 0.3417, 0.6967], ["O", 0.9617, 0.9553, 0.7632], ["N", 0.8058, 0.2344, 0.7725], ["Ta", 0.2712, 0.8141, 0.9348], ["O", 0.846, 0.9684, 0.7108], ["Ta", 0.7831, 0.3578, 0.8514], ["Ta", 0.9362, 0.2597, 0.8018], ["O", 0.2572, 0.6946, 0.7624], ["Ta", 0.8177, 0.5656, 0.8015], ["O", 0.0031, 0.9898, 0.9589], ["O", 0.3332, 0.1959, 0.9637], ["O", 0.6787, 0.6298, 0.9141], ["Ta", 0.6264, 0.965, 0.9301], ["O", 0.6939, 0.6554, 0.7041], ["Ta", 0.4682, 0.1262, 0.894], ["O", 0.1789, 0.177, 0.6929], ["Ta", 0.3578, 0.1863, 0.6983], ["O", 0.6021, 0.2141, 0.8653], ["O", 0.4506, 0.2651, 0.9129], ["Ta", 0.458, 0.6448, 0.681], ["O", 0.1639, 0.1061, 0.7991], ["O", 0.494, 0.984, 0.6557], ["O", 0.7014, 0.3352, 0.6591], ["Ta", 0.2787, 0.3264, 0.8079], ["O", 0.7439, 0.829, 0.8091], ["O", 0.8133, 0.006, 0.9181], ["O", 0.9981, 0.5513, 0.6578], ["O", 0.1304, 0.3488, 0.7919], ["Ta", 0.0948, 0.6993, 0.748], ["Ta", 0.0322, 0.0385, 0.7268], ["O", 0.9076, 0.5609, 0.8454], ["O", 0.6357, 0.8104, 0.9592], ["Ta", 0.6908, 0.4984, 0.725], ["O", 0.4683, 0.4838, 0.9603], ["O", 0.9715, 0.4594, 0.9594], ["O", 0.5589, 0.9621, 0.7579], ["O", 0.0251, 0.9839, 0.8462], ["O", 0.1536, 0.8725, 0.761], ["O", 0.1829, 0.8636, 0.9654], ["Ta", 0.3694, 0.863, 0.6829], ["O", 0.9397, 0.7631, 0.8074], ["O", 0.0516, 0.2174, 0.7314], ["O", 0.8411, 0.1837, 0.6558], ["Ta", 0.832, 0.3348, 0.9341], ["O", 0.4784, 0.7824, 0.8092], ["O", 0.4938, 0.6458, 0.8565], ["O", 0.1515, 0.1742, 0.9109], ["O", 0.7244, 0.3726, 0.8131], ["Ta", 0.9475, 0.9386, 0.8057], ["O", 0.9229, 0.6206, 0.7189], ["O", 0.4235, 0.5164, 0.7979], ["O", 0.6634, 0.1495, 0.9154], ["Ta", 0.0169, 0.8391, 0.938], ["O", 0.3109, 0.4978, 0.7067], ["Ta", 0.9878, 0.1541, 0.9314], ["O", 0.959, 0.8603, 0.901], ["O", 0.8569, 0.4377, 0.8956], ["O", 0.5128, 0.9753, 0.9612], ["O", 0.6503, 0.801, 0.6601], ["O", 0.9729, 0.2928, 0.9135], ["Ta", 0.3168, 0.506, 0.8717], ["O", 0.1853, 0.8376, 0.6579], ["O", 0.472, 0.8044, 0.7057], ["O", 0.9906, 0.3799, 0.6996], ["Ta", 0.3194, 0.3048, 0.9343], ["O", 0.9696, 0.5737, 0.777], ["N", 0.1772, 0.5616, 0.8729], ["Ta", 0.822, 0.84, 0.6814], ["O", 0.7114, 0.5433, 0.7651], ["O", 0.426, 0.9392, 0.908], ["Ta", 0.1273, 0.9565, 0.8753], ["O", 0.1252, 0.7984, 0.8627], ["O", 0.8349, 0.1672, 0.9597], ["Ta", 0.7996, 0.2783, 0.6846], ["O", 0.9379, 0.9691, 0.6539], ["N", 0.7305, 0.3495, 0.7212], ["O", 0.18, 0.7326, 0.7076], ["N", 0.9009, 0.2958, 0.8415], ["O", 0.4789, 0.5193, 0.6568], ["N", 0.3665, 0.4816, 0.9107], ["Ta", 0.0435, 0.6102, 0.8796], ["O", 0.1521, 0.3479, 0.6565], ["O", 0.4907, 0.1587, 0.7564], ["O", 0.3735, 0.0251, 0.7034]]}, "structure_after_r2scan": {"lattice_angstrom": [[9.567, 5.524, 0.0], [-9.567, 5.524, 0.0], [0.0, 0.0, 45.457]], "sites_fractional": [["Ga", 1.0, 0.5043, 0.6176], ["Ga", 0.1708, 0.8359, 0.6167], ["Ga", 0.9953, 0.9984, 0.616], ["Ga", 0.1644, 0.3343, 0.6169], ["Ga", 0.3309, 0.6654, 0.6167], ["Ga", 0.3373, 0.1697, 0.619], ["Ga", 0.4982, 0.5004, 0.6172], ["Ga", 0.6639, 0.8319, 0.6177], ["Ga", 0.5011, 0.9995, 0.6157], ["Ga", 0.6689, 0.3323, 0.6186], ["Ga", 0.8359, 0.6682, 0.6166], ["Ga", 0.8329, 0.1665, 0.6161], ["N", 0.1663, 0.668, 0.6026], ["N", 0.3345, 0.0035, 0.6033], ["N", 0.1671, 0.1662, 0.6046], ["N", 0.3312, 0.4989, 0.6025], ["N", 0.4999, 0.8314, 0.6026], ["N", 0.5029, 0.3353, 0.6042], ["N", 0.6684, 0.6672, 0.6036], ["N", 0.8282, 0.9984, 0.6022], ["N", 0.6657, 0.1667, 0.6026], ["N", 0.8323, 0.5008, 0.6033], ["N", 0.0033, 0.8345, 0.6029], ["N", 0.999, 0.3373, 0.6031], ["Ga", 0.1666, 0.6666, 0.5601], ["Ga", 0.3333, 0.0008, 0.5603], ["Ga", 0.1673, 0.1668, 0.5608], ["Ga", 0.333, 0.5, 0.5601], ["Ga", 0.5004, 0.8329, 0.56], ["Ga", 0.5008, 0.3336, 0.5609], ["Ga", 0.667, 0.6669, 0.5605], ["Ga", 0.8318, 0.9995, 0.5598], ["Ga", 0.6666, 0.167, 0.5601], ["Ga", 0.833, 0.4998, 0.5604], ["Ga", 0.0006, 0.8333, 0.5601], ["Ga", 0.0, 0.3344, 0.5603], ["N", 0.0, 0.5, 0.546], ["N", 0.1667, 0.8333, 0.546], ["N", 0.0, 0.0, 0.546], ["N", 0.1667, 0.3333, 0.546], ["N", 0.3333, 0.6667, 0.546], ["N", 0.3333, 0.1667, 0.546], ["N", 0.5, 0.5, 0.546], ["N", 0.6667, 0.8333, 0.546], ["N", 0.5, 0.0, 0.546], ["N", 0.6667, 0.3333, 0.546], ["N", 0.8333, 0.6667, 0.546], ["N", 0.8333, 0.1667, 0.546], ["Ga", 0.0, 0.5, 0.503], ["Ga", 0.1667, 0.8333, 0.503], ["Ga", 0.0, 0.0, 0.503], ["Ga", 0.1667, 0.3333, 0.503], ["Ga", 0.3333, 0.6667, 0.503], ["Ga", 0.3333, 0.1667, 0.503], ["Ga", 0.5, 0.5, 0.503], ["Ga", 0.6667, 0.8333, 0.503], ["Ga", 0.5, 0.0, 0.503], ["Ga", 0.6667, 0.3333, 0.503], ["Ga", 0.8333, 0.6667, 0.503], ["Ga", 0.8333, 0.1667, 0.503], ["N", 0.1667, 0.6667, 0.4889], ["N", 0.3333, 1.0, 0.4889], ["N", 0.1667, 0.1667, 0.4889], ["N", 0.3333, 0.5, 0.4889], ["N", 0.5, 0.8333, 0.4889], ["N", 0.5, 0.3333, 0.4889], ["N", 0.6667, 0.6667, 0.4889], ["N", 0.8333, 1.0, 0.4889], ["N", 0.6667, 0.1667, 0.4889], ["N", 0.8333, 0.5, 0.4889], ["N", 0.0, 0.8333, 0.4889], ["N", 1.0, 0.3333, 0.4889], ["Ga", 0.1667, 0.6667, 0.4458], ["Ga", 0.3333, 1.0, 0.4458], ["Ga", 0.1667, 0.1667, 0.4458], ["Ga", 0.3333, 0.5, 0.4458], ["Ga", 0.5, 0.8333, 0.4458], ["Ga", 0.5, 0.3333, 0.4458], ["Ga", 0.6667, 0.6667, 0.4458], ["Ga", 0.8333, 1.0, 0.4458], ["Ga", 0.6667, 0.1667, 0.4458], ["Ga", 0.8333, 0.5, 0.4458], ["Ga", 0.0, 0.8333, 0.4458], ["Ga", 1.0, 0.3333, 0.4458], ["N", 0.0, 0.5, 0.4318], ["N", 0.1667, 0.8333, 0.4318], ["N", 0.0, 0.0, 0.4318], ["N", 0.1667, 0.3333, 0.4318], ["N", 0.3333, 0.6667, 0.4318], ["N", 0.3333, 0.1667, 0.4318], ["N", 0.5, 0.5, 0.4318], ["N", 0.6667, 0.8333, 0.4318], ["N", 0.5, 0.0, 0.4318], ["N", 0.6667, 0.3333, 0.4318], ["N", 0.8333, 0.6667, 0.4318], ["N", 0.8333, 0.1667, 0.4318], ["Ga", 0.0, 0.5, 0.3887], ["Ga", 0.1667, 0.8333, 0.3887], ["Ga", 0.0, 0.0, 0.3887], ["Ga", 0.1667, 0.3333, 0.3887], ["Ga", 0.3333, 0.6667, 0.3887], ["Ga", 0.3333, 0.1667, 0.3887], ["Ga", 0.5, 0.5, 0.3887], ["Ga", 0.6667, 0.8333, 0.3887], ["Ga", 0.5, 0.0, 0.3887], ["Ga", 0.6667, 0.3333, 0.3887], ["Ga", 0.8333, 0.6667, 0.3887], ["Ga", 0.8333, 0.1667, 0.3887], ["N", 0.1667, 0.6667, 0.3746], ["N", 0.3333, 1.0, 0.3746], ["N", 0.1667, 0.1667, 0.3746], ["N", 0.3333, 0.5, 0.3746], ["N", 0.5, 0.8333, 0.3746], ["N", 0.5, 0.3333, 0.3746], ["N", 0.6667, 0.6667, 0.3746], ["N", 0.8333, 1.0, 0.3746], ["N", 0.6667, 0.1667, 0.3746], ["N", 0.8333, 0.5, 0.3746], ["N", 0.0, 0.8333, 0.3746], ["N", 1.0, 0.3333, 0.3746], ["H", 0.3333, 1.0, 0.3522], ["H", 0.1667, 0.1667, 0.3522], ["H", 0.3333, 0.5, 0.3522], ["H", 0.5, 0.8333, 0.3522], ["H", 0.6667, 0.6667, 0.3522], ["H", 0.6667, 0.1667, 0.3522], ["H", 0.8333, 0.5, 0.3522], ["H", 0.0, 0.8333, 0.3522], ["H", 1.0, 0.3333, 0.3522], ["Ga", 0.9976, 0.4956, 0.999], ["Ga", 0.1727, 0.8371, 0.003], ["Ga", 0.0038, 0.9987, 0.9993], ["Ga", 0.1644, 0.3286, 0.0009], ["Ga", 0.3328, 0.666, 0.9995], ["Ga", 0.3358, 0.1688, 0.0011], ["Ga", 0.4995, 0.497, 0.0005], ["Ga", 0.666, 0.8304, 0.0], ["Ga", 0.5034, 0.9981, 0.0005], ["Ga", 0.6691, 0.3329, 0.9989], ["Ga", 0.8416, 0.6677, 0.999], ["Ga", 0.8337, 0.165, 0.0015], ["N", 0.1651, 0.6643, 0.0133], ["N", 0.3401, 0.004, 0.0147], ["N", 0.1661, 0.1637, 0.015], ["N", 0.3316, 0.4988, 0.0136], ["N", 0.4995, 0.8294, 0.0148], ["N", 0.505, 0.3348, 0.0143], ["N", 0.6708, 0.6646, 0.0127], ["N", 0.8352, 0.9966, 0.0135], ["N", 0.6675, 0.1659, 0.0142], ["N", 0.8346, 0.5001, 0.0138], ["N", 0.0044, 0.8352, 0.0146], ["N", 0.0003, 0.3318, 0.0146], ["Ga", 0.1661, 0.6655, 0.0568], ["Ga", 0.3351, 0.0014, 0.0575], ["Ga", 0.1661, 0.1659, 0.0574], ["Ga", 0.3329, 0.5001, 0.0569], ["Ga", 0.4998, 0.8327, 0.0572], ["Ga", 0.5014, 0.3338, 0.057], ["Ga", 0.6677, 0.6664, 0.0564], ["Ga", 0.8338, 0.9994, 0.0568], ["Ga", 0.6665, 0.1669, 0.057], ["Ga", 0.8334, 0.5, 0.0566], ["Ga", 1.0, 0.8338, 0.0573], ["Ga", 0.0002, 0.3335, 0.0572], ["N", 0.0, 0.5, 0.0712], ["N", 0.1667, 0.8333, 0.0712], ["N", 0.0, 0.0, 0.0712], ["N", 0.1667, 0.3333, 0.0712], ["N", 0.3333, 0.6667, 0.0712], ["N", 0.3333, 0.1667, 0.0712], ["N", 0.5, 0.5, 0.0712], ["N", 0.6667, 0.8333, 0.0712], ["N", 0.5, 0.0, 0.0712], ["N", 0.6667, 0.3333, 0.0712], ["N", 0.8333, 0.6667, 0.0712], ["N", 0.8333, 0.1667, 0.0712], ["Ga", 0.0, 0.5, 0.1143], ["Ga", 0.1667, 0.8333, 0.1143], ["Ga", 0.0, 0.0, 0.1143], ["Ga", 0.1667, 0.3333, 0.1143], ["Ga", 0.3333, 0.6667, 0.1143], ["Ga", 0.3333, 0.1667, 0.1143], ["Ga", 0.5, 0.5, 0.1143], ["Ga", 0.6667, 0.8333, 0.1143], ["Ga", 0.5, 0.0, 0.1143], ["Ga", 0.6667, 0.3333, 0.1143], ["Ga", 0.8333, 0.6667, 0.1143], ["Ga", 0.8333, 0.1667, 0.1143], ["N", 0.1667, 0.6667, 0.1284], ["N", 0.3333, 1.0, 0.1284], ["N", 0.1667, 0.1667, 0.1284], ["N", 0.3333, 0.5, 0.1284], ["N", 0.5, 0.8333, 0.1284], ["N", 0.5, 0.3333, 0.1284], ["N", 0.6667, 0.6667, 0.1284], ["N", 0.8333, 1.0, 0.1284], ["N", 0.6667, 0.1667, 0.1284], ["N", 0.8333, 0.5, 0.1284], ["N", 0.0, 0.8333, 0.1284], ["N", 1.0, 0.3333, 0.1284], ["Ga", 0.1667, 0.6667, 0.1714], ["Ga", 0.3333, 1.0, 0.1714], ["Ga", 0.1667, 0.1667, 0.1714], ["Ga", 0.3333, 0.5, 0.1714], ["Ga", 0.5, 0.8333, 0.1714], ["Ga", 0.5, 0.3333, 0.1714], ["Ga", 0.6667, 0.6667, 0.1714], ["Ga", 0.8333, 1.0, 0.1714], ["Ga", 0.6667, 0.1667, 0.1714], ["Ga", 0.8333, 0.5, 0.1714], ["Ga", 0.0, 0.8333, 0.1714], ["Ga", 1.0, 0.3333, 0.1714], ["N", 0.0, 0.5, 0.1855], ["N", 0.1667, 0.8333, 0.1855], ["N", 0.0, 0.0, 0.1855], ["N", 0.1667, 0.3333, 0.1855], ["N", 0.3333, 0.6667, 0.1855], ["N", 0.3333, 0.1667, 0.1855], ["N", 0.5, 0.5, 0.1855], ["N", 0.6667, 0.8333, 0.1855], ["N", 0.5, 0.0, 0.1855], ["N", 0.6667, 0.3333, 0.1855], ["N", 0.8333, 0.6667, 0.1855], ["N", 0.8333, 0.1667, 0.1855], ["Ga", 0.0, 0.5, 0.2285], ["Ga", 0.1667, 0.8333, 0.2285], ["Ga", 0.0, 0.0, 0.2285], ["Ga", 0.1667, 0.3333, 0.2285], ["Ga", 0.3333, 0.6667, 0.2285], ["Ga", 0.3333, 0.1667, 0.2285], ["Ga", 0.5, 0.5, 0.2285], ["Ga", 0.6667, 0.8333, 0.2285], ["Ga", 0.5, 0.0, 0.2285], ["Ga", 0.6667, 0.3333, 0.2285], ["Ga", 0.8333, 0.6667, 0.2285], ["Ga", 0.8333, 0.1667, 0.2285], ["N", 0.1667, 0.6667, 0.2426], ["N", 0.3333, 1.0, 0.2426], ["N", 0.1667, 0.1667, 0.2426], ["N", 0.3333, 0.5, 0.2426], ["N", 0.5, 0.8333, 0.2426], ["N", 0.5, 0.3333, 0.2426], ["N", 0.6667, 0.6667, 0.2426], ["N", 0.8333, 1.0, 0.2426], ["N", 0.6667, 0.1667, 0.2426], ["N", 0.8333, 0.5, 0.2426], ["N", 0.0, 0.8333, 0.2426], ["N", 1.0, 0.3333, 0.2426], ["H", 0.3333, 1.0, 0.2651], ["H", 0.1667, 0.1667, 0.2651], ["H", 0.3333, 0.5, 0.2651], ["H", 0.5, 0.8333, 0.2651], ["H", 0.6667, 0.6667, 0.2651], ["H", 0.6667, 0.1667, 0.2651], ["H", 0.8333, 0.5, 0.2651], ["H", 0.0, 0.8333, 0.2651], ["H", 1.0, 0.3333, 0.2651], ["O", 0.902, 0.7026, 0.96], ["O", 0.5147, 0.8134, 0.913], ["Ta", 0.0169, 0.694, 0.6813], ["O", 0.3274, 0.6834, 0.9583], ["Ta", 0.3145, 0.1087, 0.7792], ["N", 0.1203, 0.7155, 0.9168], ["O", 0.2801, 0.0789, 0.8576], ["O", 0.0073, 0.8678, 0.701], ["O", 0.3572, 0.9882, 0.8019], ["O", 0.6904, 0.3311, 0.9588], ["O", 0.1465, 0.2962, 0.9605], ["Ta", 0.5404, 0.6659, 0.8166], ["O", 0.4859, 0.3618, 0.7135], ["N", 0.2491, 0.3437, 0.8484], ["Ta", 0.5269, 0.6517, 0.931], ["O", 0.4004, 0.2854, 0.7962], ["O", 0.8645, 0.6936, 0.6581], ["O", 0.6474, 0.5755, 0.8216], ["N", 0.3363, 0.6798, 0.6581], ["Ta", 0.3691, 0.8442, 0.7804], ["O", 0.1935, 0.9944, 0.9091], ["O", 0.231, 0.1012, 0.7402], ["Ta", 0.6407, 0.162, 0.7438], ["O", 0.8835, 0.081, 0.802], ["O", 0.6896, 0.1021, 0.7077], ["O", 0.3717, 0.188, 0.6593], ["Ta", 0.13, 0.3302, 0.6969], ["O", 0.9588, 0.9321, 0.7622], ["N", 0.7795, 0.2317, 0.772], ["Ta", 0.3028, 0.8133, 0.9351], ["O", 0.84, 0.958, 0.7107], ["Ta", 0.7567, 0.3438, 0.8541], ["Ta", 0.9078, 0.2546, 0.8017], ["O", 0.2388, 0.6604, 0.7621], ["Ta", 0.7953, 0.5553, 0.8038], ["O", 0.0133, 0.9913, 0.9574], ["O", 0.336, 0.2051, 0.9623], ["O", 0.6576, 0.6461, 0.9118], ["Ta", 0.6493, 0.9827, 0.932], ["O", 0.6941, 0.6482, 0.7037], ["Ta", 0.4034, 0.1181, 0.889], ["O", 0.1713, 0.1656, 0.6934], ["Ta", 0.3525, 0.1799, 0.6997], ["O", 0.573, 0.2056, 0.8688], ["O", 0.4265, 0.2763, 0.9086], ["Ta", 0.4468, 0.6341, 0.6811], ["O", 0.1496, 0.1135, 0.7982], ["O", 0.4854, 0.9751, 0.6555], ["O", 0.6984, 0.3263, 0.6582], ["Ta", 0.2525, 0.3259, 0.8079], ["O", 0.7168, 0.8221, 0.8041], ["O", 0.8237, 0.0037, 0.9168], ["O", 0.9971, 0.548, 0.6576], ["O", 0.1039, 0.3545, 0.7938], ["Ta", 0.0847, 0.6753, 0.7496], ["Ta", 0.0268, 0.0277, 0.7266], ["O", 0.8882, 0.5482, 0.8458], ["O", 0.6453, 0.8201, 0.9596], ["Ta", 0.6824, 0.4896, 0.7252], ["O", 0.4687, 0.4932, 0.9601], ["O", 0.9725, 0.4593, 0.9595], ["O", 0.5107, 0.9517, 0.7557], ["O", 0.9826, 0.9743, 0.8444], ["O", 0.1747, 0.8532, 0.7641], ["O", 0.2091, 0.8745, 0.962], ["Ta", 0.3645, 0.8573, 0.6836], ["O", 0.9154, 0.7539, 0.8081], ["O", 0.0429, 0.2053, 0.7318], ["O", 0.8349, 0.1728, 0.6559], ["Ta", 0.8303, 0.3383, 0.9337], ["O", 0.4519, 0.7834, 0.8068], ["O", 0.4732, 0.6495, 0.8554], ["O", 0.1501, 0.1974, 0.9107], ["O", 0.6935, 0.3627, 0.8167], ["Ta", 0.9164, 0.9261, 0.8034], ["O", 0.9172, 0.6076, 0.7191], ["O", 0.396, 0.5175, 0.7958], ["O", 0.6873, 0.1542, 0.916], ["Ta", 0.0333, 0.841, 0.9354], ["O", 0.2996, 0.4878, 0.7067], ["Ta", 0.9895, 0.1579, 0.9323], ["O", 0.9434, 0.822, 0.8994], ["O", 0.8533, 0.444, 0.8969], ["O", 0.5066, 0.9737, 0.9602], ["O", 0.6452, 0.7938, 0.6595], ["O", 0.97, 0.2958, 0.9148], ["Ta", 0.3014, 0.505, 0.8712], ["O", 0.183, 0.832, 0.6584], ["O", 0.4696, 0.7961, 0.7049], ["O", 0.9816, 0.3691, 0.6995], ["Ta", 0.3154, 0.32, 0.9347], ["O", 0.9522, 0.5652, 0.779], ["N", 0.1581, 0.5548, 0.8694], ["Ta", 0.8145, 0.8307, 0.6809], ["O", 0.6997, 0.5299, 0.7652], ["O", 0.4063, 0.9633, 0.9069], ["Ta", 0.0916, 0.9383, 0.8703], ["O", 0.1094, 0.7906, 0.8576], ["O", 0.8278, 0.153, 0.9607], ["Ta", 0.7901, 0.2656, 0.6847], ["O", 0.9323, 0.9606, 0.6536], ["N", 0.7168, 0.3389, 0.7196], ["O", 0.1756, 0.7277, 0.7083], ["N", 0.8571, 0.2642, 0.8421], ["O", 0.4763, 0.5149, 0.6566], ["N", 0.3524, 0.4946, 0.9113], ["Ta", 0.0357, 0.6128, 0.879], ["O", 0.1464, 0.3374, 0.6567], ["O", 0.4812, 0.1754, 0.7561], ["O", 0.3763, 0.0221, 0.704]]}, "definitions": "The barrier for holes is the channel's valence edge less the insulator's, and that for electrons is the insulator's conduction edge less the channel's. By our own rule, the glass's valence edge passes over one filled level for every 20 anions, which in oxides usually puts it 0.2 to 0.7 eV under the highest, and with nitrogen can put it further. Its conduction edge passes over up to as many empty levels that are spread over fewer than ten atoms.", "run_times": ["r²SCAN and HSE06 on the channel's crystal (4 atoms): 11 s on 16 vCPUs (Intel Xeon).", "melt, quench and vibrations of the glass with PET-MAD, 6 runs (98 atoms): 808 to 2,066 s each on 4 vCPUs (AMD EPYC, Intel Xeon).", "r²SCAN relaxation of the glass in the DFT code, 6 runs (98 atoms): 106 to 384 s each on 16 vCPUs (AMD EPYC).", "levels of the glass in the DFT code, once with HSE06 and twice with dielectric-dependent PBE0, 6 runs (98 atoms): 179 to 394 s each on 16 vCPUs (AMD EPYC).", "melt and quench of the insulator on the channel with PET-MAD, 10 runs (278 atoms): 746 to 6,553 s each on 16 vCPUs (AMD EPYC, Intel Xeon).", "r²SCAN relaxation of the stack in the DFT code, 10 runs (368 atoms): 417 to 1,246 s each on 16 vCPUs (AMD EPYC, Intel Xeon)."]}